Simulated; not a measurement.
{"formula": "InSe3", "space_group": "P1", "property": "point defect", "of": {"defect": "N on Se's site", "site": ["Se", "1a", 0.9793, 0.7258, 0.347]}, "method": {"name": "r²SCAN+rVV10 supercell at one k-point, searched from several starting structures in PBEsol, corrected for its size, and set against HSE06's band edges", "program": "VASP 6.6.1, with our DFT code for the band edges and the permittivity, and pydefect 0.10.1 for the correction", "known_error": "Twenty-four acceptors' levels were 0.26 eV from measured ones on average, and mostly too deep; formation energies were 0.5 eV off for Schottky and Frenkel pairs, nearly all in halides, and a like calculation of neutral oxygen vacancies was 0.8 eV off."}, "notes": ["Only the nearest neighbours are listed, so longer bonds may be left out."], "caution": "Some of these results are doubtful; see the notes after them.", "structure": {"cell": {"a": 4.102, "b": 7.622, "c": 8.078, "alpha": 67.22, "beta": 84, "gamma": 81}, "sites": [["In", "1a", 0, 0, 0], ["In", "1a", 0.4339, 0.4613, 0.7293], ["Se", "1a", 0.2597, 0.8247, 0.5396], ["Se", "1a", 0.4144, 0.5359, 0.2465], ["Se", "1a", 0.4706, 0.2672, 0.5252], ["Se", "1a", 0.5559, 0.9015, 0.8641], ["Se", "1a", 0.9059, 0.3609, 0.9621], ["Se", "1a", 0.9793, 0.7258, 0.347]], "relaxed_in": "r²SCAN+rVV10", "starting_structure": "a calculated one from the Alexandria database"}, "values": {"host_band_gap_eV": 1.4, "stable_charges": [1, 0, -1], "transition_levels": [{"charges": "+1/0", "above_valence_band_eV": 0.4, "below_conduction_band_eV": 1.0}, {"charges": "0/-1", "above_valence_band_eV": 0.68, "below_conduction_band_eV": 0.72}], "formation_energy_with_fermi_level_at_valence_band_top_eV": {"+1": 2.57, "0": 2.97, "-1": 3.65}, "formation_energy_with_fermi_level_in_mid_gap_eV": 2.95, "growth_for_these_energies": {"favours_the_defect": "most", "chemical_potentials_from_elements_at_0_K_eV": {"N": -1.03, "Se": 0.0}, "in_equilibrium_with": ["the phases into which the crystal would decompose, in its place", "N₂ gas at 1000 K and 1 bar", "elemental Se"]}, "unpaired_electrons": {"+1": 0, "0": 1, "-1": 0}, "capture_of_a_carrier": {"charge_before": 0, "captures": "electron", "zero_phonon_line_eV": 0.72, "relaxation_energy_eV": 0.55, "mean_phonon_energy_meV": 28, "huang_rhys_factor": 19.3, "classical_barrier_to_nonradiative_capture_eV": 0.01, "emission_peak_if_radiative_eV": null, "emission_width_at_300_K_eV": null}}, "ground_state": {"method": "r²SCAN+rVV10", "program": "our DFT code", "energy_above_hull_meV_per_atom": 85, "magnetic_order": "none"}, "notes_on_the_results": {"notes": ["Charges from +1 to −1 were calculated, in a supercell of 48 atoms whose images lie 10.9 Å apart. There, at one mean-value k-point, away from Γ, VASP relaxed eleven defect structures with PBEsol, and then, with r²SCAN+rVV10, the best at each charge that the defect held. A relaxation stops, often at its first step in the second functional, once it is predicted to gain under 4 meV more in the first or 8 meV in the second, and that gain is counted. One that runs out of steps may have up to 50 meV left. The size correction (after Kumagai and Oba) uses a static permittivity of 8.7 to 19.7 by axis. Of three sites it is on the one that is lowest at a charge of −1, by 0.52 and 0.56 eV in PBEsol. Its other charges were started only there, and on another site its levels may differ. Of the six sites that Se has, only three were calculated.", "Aligned by the mean electrostatic potential, HSE06's valence-band top lies 0.29 eV below r²SCAN+rVV10's, and its conduction-band bottom 0.21 eV above r²SCAN+rVV10's, whose gap is 0.90 eV with the supercell's settings. Unless it is said below, a deep level stays put while those edges move, so its depth changes by that edge's shift.", "At a charge of −1, it has 2 Se at 1.90 Å and 1 In at 2.19 Å, where Se had 2 Se at 2.40 to 2.42 Å and 1 In at 2.77 Å, and lies 0.6 Å off the site. At a charge of 0, with one unpaired electron and 64% of the atoms' spin on one N and one Se, it has 2 Se at 1.84 Å and 1 In at 2.24 Å, where Se had 2 Se at 2.40 to 2.42 Å and 1 In at 2.77 Å, and lies 0.9 Å off the site. At a charge of +1, it has 2 Se at 1.81 Å and 1 In at 2.29 Å, where Se had 2 Se at 2.40 to 2.42 Å and 1 In at 2.77 Å, and lies 0.9 Å off the site, and one Se atom has moved 1.1 Å towards the defect's site.", "These energies put the crystal 85 meV per atom above its competing phases of other formulas, so it is taken as level with them, which narrows the chemical potentials' range or fixes them.", "At a charge of 0 the defect can capture an electron from the conduction-band bottom, which frees 0.72 eV. The atoms then move, by 4.4 amu^½ Å in mass-weighted distance, and give 0.55 eV to phonons, so the emission peaks at 0.18 eV. Of that relaxation, 0.08 eV is the correction for the cell's size, mostly for the ions' polarisation beyond it. The motion and its forces are only those within the cell. By the forces that set off that motion, the phonons' mean energy is 28 meV, and so the Huang–Rhys factor is 19. That makes the band 0.29 eV wide at half its height in the cold, and 0.41 eV at 300 K. The two states' parabolas cross 0.01 eV up, which is the classical barrier to capture without light. Any error in HSE06's gap passes into these energies. Stiff modes rule the phonons' mean energy, so the Huang–Rhys factor is a lower bound. By these energies so much of what the capture frees goes to phonons that it would hardly give light, so its peak and width are only for information. In our tests in GaN, this method's emission peaks were 0.15 to 0.9 eV too low.", "N₂ is taken as no richer than at 1000 K and 1 bar, and all else is at 0 K. No growth is in equilibrium with so unstable a crystal. Its own atoms' chemical potentials are on average 0.08 eV higher than those that are used, and one element's may be many times that, which would shift the formation energies, but not the levels.", "The remaining notes are on the crystal's structure and ground state.", "Another structure of this formula, one from Alexandria in space group P1 too but with its atoms arranged differently, lies 22 meV per atom below the crystal.", "At its size, the gap in r²SCAN+rVV10 is typically 20 to 40% too narrow, by our tests, and can be under half the real one."]}, "run_times": {"this_property": ["Our DFT code, r²SCAN single point (8 atoms, 48 k-points): 16 s on 4 vCPUs (AMD EPYC).", "Our DFT code, r²SCAN single point (8 atoms, 180 k-points): 14 s on 16 vCPUs (AMD EPYC).", "Our DFT code, r²SCAN single point with band energies (8 atoms, 96 k-points, bands at 298 k-points): 22 s on 16 vCPUs (AMD EPYC).", "Our DFT code, r²SCAN single point with band energies (8 atoms, 96 k-points, bands at 22 k-points): 32 s on 4 vCPUs (AMD EPYC).", "Our DFT code, HSE06 single point with band energies (8 atoms, 72 k-points, bands at 5 k-points): 6.3 min on 16 vCPUs (Intel Xeon).", "Our DFT code, r²SCAN single point with band energies (8 atoms, 96 k-points, bands at 4 k-points): 28 s on 4 vCPUs (Intel Xeon).", "Our DFT code, r²SCAN DFPT Γ-point phonons, permittivity and Born charges with their ground state (8 atoms, 96 k-points, further k-points of its own for the field's response): 4.1 min on 16 vCPUs (Intel Xeon).", "pydefect, finite-size charge corrections, 23 runs: 2 to 3 s each on 4 vCPUs, summing to 50 s.", "Its runs, timed or not, include those on the perfect crystal, and any on an element, but not those behind its hull of competing phases."]}}